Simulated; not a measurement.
{"step": "CH3OH* → CH3* + OH*", "face": "Mo(111)", "about": "Part of a network of reactions for the thermal atomic layer deposition of Mo on itself. The slab was cut from the crystal at rev-vdW-DF2's lattice (a = 3.149 Å), and is 9.7 Å thick, with its lowest 50% of atoms held. In rev-vdW-DF2 its surface energy is 8% above that of the lowest face that was tried, (110). In rev-vdW-DF2's tests of this slab with Cl, CO and an adatom, a finer k-mesh than the energies' moved an energy of adsorption by up to 0.03 eV (1.5%), a wider cell (where the site was the same) by 0.010 eV (0.6%), and more held layers by 0.06 eV (3.7%), where the percentages are of those energies' mean size.", "method": "Plane-wave PAW DFT in our DFT code. rev-vdW-DF2 made the structures and vibrations, from starts that learned potentials proposed, and r²SCAN+rVV10, optB88-vdW and RPBE are single points on those structures. optB88-vdW is close kin to rev-vdW-DF2, so their agreement shows little, and RPBE has no dispersion, so it binds large fragments too weakly. A star marks what is adsorbed. Each fragment is alone in its cell on a clean face, where a film that grows is crowded and rough. Energies are electronic, with no zero-point energy unless they say so. The slab is Mo84, with its lowest 42 atoms held, in a cell of 1.20 nm² by 27.5 Å, with a dipole correction. Its k-mesh is 2×2 shifted for structures and 3×3 shifted for energies, which are extrapolated from a Gaussian smearing of 0.2 eV. Each energy had a search for lower electronic states. rev-vdW-DF2's also tested for a magnet, and the other methods have spin only where it found one. Wavenumbers are with the slab held still, so by the reduced mass the stretch of a bond to one of its atoms is too low, by up to about half where that atom is much the lighter. Reactants and products are each at their lowest found, and apart, from runs that aren't among those timed here. Free molecules and solids were relaxed in rev-vdW-DF2 too, in cells and meshes of their own, and each method has one cutoff for them and the slab. Atoms count as bonded within 1.22 times the sum of their covalent radii plus 0.1 Å, and hollows of different stacking aren't told apart.", "search": "The learned potential PET-MAD began 18 scans and 40 guesses with the bonds half made, and refined the lowest, which it also tried at 24 other places. Another learned potential climbed from 32 copies of the lowest tops. DFT tried 4 of the lowest paths, and a lower one may exist. Moves between sites and conformers are taken to be faster than the step. One calculator jumped between all these structures, which is the likely cause of any warning on its trajectory's energy.", "known_errors": ["Against 15 barriers of small molecules on Ru, Rh, Ir and NiAl, derived from measurements (three are those of functionals that match molecular beams, one of them RPBE), the mean absolute error was 0.41 eV (46% of the mean size) in rev-vdW-DF2, 0.50 (55%) in r²SCAN+rVV10, 0.35 (39%) in optB88-vdW and 0.16 (18%) in RPBE. On average rev-vdW-DF2 put the 7 from the gas 0.56 eV (77%) too low, the 5 splittings on the surface 0.29 eV (31%) too low and the 3 recombinations 0.28 eV (22%) too high. In rev-vdW-DF2, 29 differences between them of over 0.2 eV (0.87 on average) were 58% off, and 86% had the right sign. So rev-vdW-DF2 missed our pass mark (0.2 eV and 25%, with differences under 50% off and 85% right in sign). RPBE met it. Trends between faces are barely tested. No measured case had a halogen, a precursor or a large ligand, or was on Mo or a silicide.", "A random 162 steps were searched again on PET-MAD alone, about three times as hard and from another seed. In rev-vdW-DF2 its top was over 0.1 eV lower (about 14% of a typical barrier) in 24, and that much higher in 11. Only 10 of the lower ones were converged saddles that lead to the products, and those were at most 0.5 eV lower.", "As a test of the program alone, VASP made r²SCAN+rVV10 single points on the same structures for 1099 steps of smaller fragments without spin. Its barriers differed from our DFT code's by a mean 0.004 eV (0.6% of their mean size), and by at most 0.03."], "outcome": "The top is a saddle that was converged on DFT's forces, with a negative curvature along its mode. DFT relaxations from its two sides gave the structures before and after it. Those could stop at 0.05 eV/Å, so either may be a shelf and no true minimum.", "top_above_the_reactants_eV": {"rev-vdW-DF2": 0.96, "r²SCAN+rVV10": 1.0, "optB88-vdW": 0.98, "RPBE": 1.27, "range": "0.31 eV, 29% of their mean size (0.04 eV without RPBE)"}, "top_above_the_free_molecule_eV": {"rev-vdW-DF2": 0.06, "r²SCAN+rVV10": -0.04, "optB88-vdW": 0.05, "RPBE": 0.88, "range": "0.92 eV, 357% of their mean size (0.10 eV without RPBE)", "signs": "differ"}, "reaction_energy_eV": {"rev-vdW-DF2": -1.52, "r²SCAN+rVV10": -1.74, "optB88-vdW": -1.53, "RPBE": -1.29, "range": "0.45 eV, 30% of their mean size (0.22 eV without RPBE)", "signs": "agree"}, "rates": {"about": "By transition-state theory, at kT/h over the highest in free energy of the top and the two sides, with no tunnelling, diffusion or count of equivalent paths. Where two fragments meet, a constant is per site, and is to be multiplied by both coverages. The adsorbate's atoms vibrate harmonically on a rigid slab, with imaginary modes and those under 50 cm⁻¹ raised to that, which understates the entropy of what is loosely bound.", "°C": [200, 300, 400], "forward": {"rev-vdW-DF2_zero_point_change_to_the_top_eV": -0.14, "rev-vdW-DF2_prefactor_over_the_top_at_300_°C_per_s": "7.1e+11", "log10_rate_constant_per_s": {"rev-vdW-DF2": [3.0, 4.6, 5.8], "r²SCAN+rVV10": [2.7, 4.4, 5.5], "optB88-vdW": [2.9, 4.5, 5.6], "RPBE": [-0.2, 2.0, 3.5], "range": [3.2, 2.6, 2.3], "range_without_RPBE": [0.3, 0.2, 0.3]}}, "backward": {"rev-vdW-DF2_zero_point_change_to_the_top_eV": 0.01, "rev-vdW-DF2_prefactor_over_the_top_at_300_°C_per_s": "4.9e+12", "log10_rate_constant_per_s": {"rev-vdW-DF2": [-13.8, -9.2, -5.9], "r²SCAN+rVV10": [-16.6, -11.4, -7.8], "optB88-vdW": [-14.1, -9.4, -6.1], "RPBE": [-14.6, -9.8, -6.5], "range": [2.8, 2.2, 1.9], "range_without_RPBE": [2.8, 2.2, 1.9]}}, "from_the_gas": {"about": "Of an ideal gas that is trapped at every collision, and then either leaves or takes this step, on 15 sites a nm².", "collisions_per_site_and_s_at_10_Pa": [14000.0, 13000.0, 12000.0], "log10_chance_per_collision": {"rev-vdW-DF2": [-3.8, -3.7, -3.6], "r²SCAN+rVV10": [-2.8, -2.9, -2.9], "optB88-vdW": [-3.8, -3.7, -3.6], "RPBE": [-12.6, -11.0, -9.8], "range": [9.8, 8.1, 6.9], "range_without_RPBE": [1.0, 0.8, 0.7]}}}, "in_rev-vdW-DF2": {"apart": {"CH3OH*": "O to 1 Mo", "CH3*": "C to 3 Mo", "OH*": "O to 2 Mo"}, "along_the_path": {"before": {"eV_against_the_top_on_the_structures_mesh": -0.94, "parting_C1–O5_Å": 1.45, "bonded": "O to 1 Mo"}, "top": {"eV_against_the_top_on_the_structures_mesh": 0.0, "parting_C1–O5_Å": 1.85, "bonded": "C to 1 Mo; H to 1 Mo; O to 2 Mo"}, "after": {"eV_against_the_top_on_the_structures_mesh": -2.18, "parting_C1–O5_Å": 3.54, "bonded": "C to 1 Mo; O to 2 Mo"}}, "at_the_top": {"bonds_to_the_slab_Å": {"C1–Mo(s)": [2.41], "H2–Mo(s)": [2.1], "O5–Mo(s)": [2.25, 2.29]}, "own_bonds_Å": {"C1–H2": 1.12, "C1–H3": 1.09, "C1–H4": 1.11, "O5–H6": 0.98}, "bader_charge_e": -0.41, "bader_charges_e": {"C1": -0.08, "H2": 0.06, "H3": 0.08, "H4": 0.04, "O5": -1.06, "H6": 0.53}, "work_function_eV": {"clean": 4.27, "with_it": 3.8}, "d_band_centre_of_the_bonded_atoms_when_clean_eV": -0.13, "largest_move_of_a_slab_atom_Å": 0.13, "wavenumbers_cm-1": "521i 102 168 199 244 307 466 493 507 724 837 930 1395 1449 2688 2908 3095 3472", "structure_Å": "C1 0.00 0.00 2.07; H2 -0.32 0.91 1.50; H3 -0.26 0.07 3.12; H4 0.94 -0.56 1.89; O5 -1.32 -1.14 1.46; H6 -1.29 -1.98 1.98; Mo(s) 1.21 0.64 0.09; Mo(s) -0.51 -1.42 -0.67; Mo(s) -3.06 -0.88 0.05"}}, "notes": ["No barrier was sought between the gas and its adsorbed state."], "run_times": ["a search for a fragment's poses with the learned potential PET-MAD (90 atoms): 137 s on 16 vCPUs (AMD EPYC).", "a search for a step's saddles with the learned potential PET-MAD (90 atoms): 2,016 s on 16 vCPUs (AMD EPYC).", "rev-vdW-DF2 search for a saddle and its ends in our DFT code, with the learned potential PET-MAD choosing the steps, 2 runs (90 atoms): 1,773 to 3,036 s each on 16 vCPUs (AMD EPYC, Intel Xeon).", "rev-vdW-DF2 relaxation of a slab in our DFT code (84 atoms): 71 s on 16 vCPUs (Intel Xeon).", "rev-vdW-DF2 single point on a slab in our DFT code, with a search for lower electronic states, 3 runs (84 to 90 atoms): 73 to 1,491 s each on 16 vCPUs (AMD EPYC, Intel Xeon).", "r²SCAN+rVV10 single point on a slab in our DFT code, with a search for lower electronic states, 2 runs (84 to 90 atoms): 220 to 1,406 s each on 16 vCPUs (AMD EPYC, Intel Xeon).", "optB88-vdW single point on a slab in our DFT code, with a search for lower electronic states, 2 runs (84 to 90 atoms): 70 to 99 s each on 16 vCPUs (AMD EPYC).", "RPBE single point on a slab in our DFT code, with a search for lower electronic states, 2 runs (84 to 90 atoms): 80 to 329 s each on 16 vCPUs (AMD EPYC, Intel Xeon).", "searches for saddles and their ends with a learned potential, and not DFT (90 atoms): 33 s on one shared H100.", "rev-vdW-DF2 force constants of an adsorbate by finite differences in our DFT code (90 atoms): 1,165 s on 16 vCPUs (AMD EPYC)."]}